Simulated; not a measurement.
{"formula": "Zn2Mo3O8", "space_group": "P6_3mc", "property": "relaxed structure and ground state", "method": {"name": "revPBE+D3", "program": "dft", "in_general": "The crystal is relaxed with density functional theory in a plane-wave PAW code, using revPBE+D3, with spin. That is revPBE, a GGA functional, with the D3(BJ) correction for dispersion forces. DFT starts from a learned potential's guess (PET-MAD or PET-OMat) where that lies near the starting structure, and from the starting structure too where the guess goes far. A few collinear magnetic orders are tried wherever a moment survives, and the relaxation keeps the starting symmetry unless such an order lowers it. All this is at 0 K, for perfectly ordered crystals, without zero-point energy, spin–orbit coupling or a Hubbard U."}, "values": {"volume_Å3_per_atom": 11.05, "density_g_per_cm3": 6.32, "formation_energy_eV_per_atom": -1.674, "band_gap_eV": 1.69, "least_direct_gap_eV": 1.71, "magnetic_order": "none"}, "structure": {"cell": {"a": 5.777, "c": 9.942}, "sites": [["Zn", "2b", "1/3", "2/3", 0], ["Zn", "2b", "1/3", "2/3", 0.433], ["Mo", "6c", 0.1454, 0.8546, 0.6991], ["O", "2a", 0, 0, 0.0566], ["O", "2b", "1/3", "2/3", 0.8044], ["O", "6c", 0.1657, 0.8343, 0.317], ["O", "6c", 0.4886, 0.5114, 0.5846]], "relaxed_in": "revPBE+D3", "starting_structure": "a measured one from the Crystallography Open Database", "before_relaxation": {"space_group": "P6_3mc", "cell": {"a": 5.784, "c": 9.9}, "sites": [["Zn", "2b", "1/3", "2/3", 0], ["Zn", "2b", "1/3", "2/3", 0.4353], ["Mo", "6c", 0.146, 0.854, 0.6986], ["O", "2a", 0, 0, 0.0567], ["O", "2b", "1/3", "2/3", 0.8034], ["O", "6c", 0.1672, 0.8328, 0.3152], ["O", "6c", 0.4884, 0.5116, 0.5823]]}}, "measured": ["Measured at an unlisted temperature: a = 5.784 Å and c = 9.900 Å (Abe et al., Journal of Solid State Chemistry, 2009; COD 1563740). The relaxed volume is 0.2% larger. In the measured cell, the relaxed fractional coordinates put every atom within 0.04 Å of its measured place."], "notes_on_the_results": {"notes": ["Relaxed Zn₂Mo₃O₈: space group P6_3mc, 26 atoms in the primitive cell, 11.05 Å³ per atom, 6.32 g/cm³", "Neighbours: Zn1 has 4 O (1 at 1.94 and 3 at 1.97 Å) [ZnO₄ tetrahedron, angles 103 to 115°]. Zn2 has 6 O (3 at 2.04 and 3 at 2.16 Å) [ZnO₆ octahedron, angles 77 to 96°]. Mo has 6 O at 1.96 to 2.15 Å and 2 Mo at 2.52 Å [MoO₆ octahedron, uneven bonds, angles 79 to 101°]. O1 has 3 Mo at 2.03 Å. O2 has 1 Zn at 1.94 Å and 3 Mo at 2.15 Å. O3 has 2 Mo at 1.96 Å and 1 Zn at 2.04 Å. O4 has 2 Zn at 1.97 and 2.16 Å and 2 Mo at 2.08 Å. The shortest Zn–Mo distance is 3.25 Å and Zn–Zn 3.40 Å.", "Formation energy: −1.674 eV per atom, from hcp Zn (space group P6_3/mmc), bcc Mo (space group Im-3m) and O₂ molecules.", "Magnetism: no moments survive from a start with parallel spins.", "Band gap (revPBE+D3): 1.69 eV, indirect, from a point near k = (0.33, 0.19, 0) to M. At their nearest, the two edges' k-points lie 0.23 Å⁻¹ apart. The least direct gap is 1.71 eV, at M. Here k is in the reciprocal axes of the conventional cell."]}, "run_times": {"this_calculation": ["The learned potential PET-MAD, first guess at the structure, which DFT may not use (26 atoms): 13 s on 4 vCPUs (AMD EPYC).", "revPBE+D3 single point, 2 runs (26 atoms): 30 s (196 k-points) and 33 s (48 k-points, spin-polarised) on 4 vCPUs.", "revPBE+D3 relaxation (26 atoms, 48 k-points, 6 steps): 19 s on 4 vCPUs (Intel Xeon).", "revPBE+D3 single point with band energies (26 atoms, 48 k-points, bands at 50 k-points): 8 s on 16 vCPUs (AMD EPYC).", "revPBE+D3 single point with band energies (26 atoms, 48 k-points, bands at 24 k-points): 20 s on 4 vCPUs (AMD EPYC).", "s-dftd3, D3 dispersion energies at several volumes (26 atoms): 1 s on 4 vCPUs (Intel Xeon).", "Together these used 9.9 vCPU-minutes."]}}